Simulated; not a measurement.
{"formula": "Co5Ga3Sn2", "space_group": "Cmcm", "property": "Mössbauer parameters", "of": {"nucleus": "119Sn"}, "method": {"name": "r²SCAN", "program": "dft", "known_error": "In our tests its isomer shifts missed 27 measured ones by 0.12 mm/s on average, and its splittings were typically a quarter off, and too large for tin(II)."}, "notes": ["The parameters are for atoms at rest. Velocities are for the γ ray of 23.87 keV. The splitting has the sign of eQVzz, for the excited level's tabulated quadrupole moment Q of −132 mb (Stone, IAEA, INDC(NDS)-0833, 2021). A site's number counts its element's sites in the structure's order.", "The hyperfine field rests on the calculated magnetic order, leaves out its orbital and dipolar parts, and isn't given as a value. At Sb in Pd₂MnSb it was 15% too large (Phys. Rev. C 13, OSTI 7362589).", "The isomer shift is against CaSnO₃ or SnO₂, from the density at the nucleus by a straight line that is fitted to the measured shifts of 27 sites. How well it ranks similar crystals hasn't been tested.", "Spin–orbit coupling is left out, which can move the gradients at and beside Sn. In our tests it moved some heavy elements' by next to nothing, and Bi's in Bi₂Se₃ by over half.", "The gradients are those of the magnetic state, whose order, uneven filling of the orbitals or slight distortion can give a site a gradient or an asymmetry that the structure's symmetry forbids.", "The remaining notes are on the crystal's structure and ground state.", "r²SCAN puts the magnetic metals Cr, Fe and Co too low in energy beside many of their compounds, so one that has been made can seem unstable, most of all where that element is among its competing phases. r²SCAN puts grey tin, the reference for Sn, about 0.1 eV per atom too far below white tin, the metal (against the real difference in Mehl et al., arXiv:2010.07168). So a metal's formation energy can be about 0.1 eV too high for each Sn atom, as our fit to measured intermetallics also finds, with a wide scatter. That changes its energy above the hull only where elemental Sn is a competing phase.", "A non-collinear magnetic order, of which none was calculated, may be lower.", "r²SCAN can give a metal moments that are too large, or that the real one lacks, and can choose the wrong order."], "structure": {"cell": {"a": 4.165, "b": 12.019, "c": 11.394}, "sites": [["Co", "4c", 0, 0.3366, 0.25], ["Co", "8f", 0, 0.1614, 0.1257], ["Co", "8f", 0, 0.4893, 0.6217], ["Ga", "4a", 0, 0, 0], ["Ga", "8f", 0, 0.3306, 0.016], ["Sn", "4c", 0, 0.6997, 0.25], ["Sn", "4c", 0, 0.9707, 0.25]], "relaxed_in": "r²SCAN", "starting_structure": "a guess, made by putting other elements into another crystal's structure, and relaxing or resizing it with learned potentials"}, "values": {"sites": {"Sn1": {"isomer_shift_mm_per_s": 1.58, "quadrupole_splitting_mm_per_s": 1.54, "Vzz_1e21_V_per_m2": -18.5, "asymmetry": 0.16, "Vzz_axis": "along a", "contact_hyperfine_field_T": null}, "Sn2": {"isomer_shift_mm_per_s": 1.51, "quadrupole_splitting_mm_per_s": 1.36, "Vzz_1e21_V_per_m2": -16.4, "asymmetry": 0.14, "Vzz_axis": "along a", "contact_hyperfine_field_T": null}}, "mean_isomer_shift_mm_per_s": 1.55}, "ground_state": {"method": "r²SCAN", "program": "dft", "energy_above_hull_meV_per_atom": 97, "magnetic_order": "antiferromagnetic"}, "notes_on_the_results": {"notes": ["At Sn1 the calculation gives a contact hyperfine field of size 9.6 T.", "At Sn2 the calculation gives a contact hyperfine field of size 3.1 T.", "By Löwdin's projections, Sn1's valence shell holds 1.39 s and 2.88 p electrons, of which the p orbital along the axis of Vzz holds 1.11 electrons, and the two across it 0.89 each on average; Sn2's valence shell holds 1.35 s and 2.92 p electrons, of which the p orbital along the axis of Vzz holds 1.11 electrons, and the two across it 0.90 each on average. These counts move charge from anions to cations, so they compare only between sites with like neighbours, and to about 0.03 electron. In our tests such counts followed large changes of a gradient, but not always those of about 10%. In a few test crystals an s electron was worth about +3.6 mm/s of shift, and a p electron −0.4.", "The remaining notes are on the crystal's structure and ground state.", "Against the structure on which the magnetic orders were first compared, the lowest one's relaxation shifts atoms by up to 0.10 Å."]}, "run_times": {"this_property": ["r²SCAN single point with electric field gradients, 2 runs (40 atoms, spin-polarised): 99 s (90 k-points) and 3.0 min (216 k-points) on 16 vCPUs (AMD EPYC).", "r²SCAN single point (40 atoms, 162 k-points, spin-polarised): 3.5 min on 16 vCPUs (AMD EPYC).", "Together these used 2.2 vCPU-hours."]}}